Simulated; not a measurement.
{"formula": "La2CdIn5", "space_group": "I4/mmm", "property": "electric field gradients and quadrupole couplings", "method": {"name": "r²SCAN", "program": "dft", "known_error": "In our tests on 74 crystals, 83 quadrupole couplings of various elements lay typically 10% from the measured ones, and within 25% four times in five, though small ones can be far off."}, "notes": ["The gradients are for atoms at rest. Vzz is the tensor's principal value of largest size. A coupling is the size of eQVzz/h, for the isotope's tabulated quadrupole moment Q (Stone, IAEA, INDC(NDS)-0833, 2021). A site's number counts its element's sites in the structure's order.", "Spin–orbit coupling is left out, which can move the gradients at and beside In. In our tests it moved some heavy elements' by next to nothing, and Bi's in Bi₂Se₃ by over half."], "caution": "Some of these results are doubtful; see the notes after them.", "structure": {"cell": {"a": 6.741, "c": 9.454}, "sites": [["La", "4c", 0, 0.5, 0], ["Cd", "2a", 0, 0, 0], ["In", "2b", 0, 0, 0.5], ["In", "8f", 0.25, 0.25, 0.25]], "relaxed_in": "r²SCAN", "starting_structure": "a calculated one from the Alexandria database"}, "values": {"sites": {"La": {"Vzz_1e21_V_per_m2": 0.31, "asymmetry": 0.98, "isotope": "139La", "quadrupole_coupling_size_MHz": 1.57, "highest_NQR_line_MHz": 0.302}, "Cd": {"Vzz_1e21_V_per_m2": 4.31, "asymmetry": 0.0}, "In1": {"Vzz_1e21_V_per_m2": 11.3, "asymmetry": 0.0, "Vzz_axis": "along c", "isotope": "115In", "quadrupole_coupling_size_MHz": 211, "highest_NQR_line_MHz": 35.1}, "In2": {"Vzz_1e21_V_per_m2": 12.1, "asymmetry": 0.07, "Vzz_axis": "at right angles to c", "isotope": "115In", "quadrupole_coupling_size_MHz": 226, "highest_NQR_line_MHz": 37.7}}}, "ground_state": {"method": "r²SCAN", "program": "dft", "energy_above_hull_meV_per_atom": 23, "magnetic_order": "none"}, "notes_on_the_results": {"notes": ["By Löwdin's projections, In1's p orbital along the axis of Vzz holds 0.54 electrons, and the two across it 0.69 each on average; In2's p orbital along the axis of Vzz holds 0.59 electrons, and the two across it 0.73 each on average. These counts move charge from anions to cations, so they compare only between sites with like neighbours, and to about 0.03 electron. In our tests an imbalance of under 0.2 electron followed the gradient poorly.", "At La and Cd, a coarser mesh of k-points may change the gradient by up to a quarter, or by 0.04 × 10²¹ V/m² where it is small.", "Where the asymmetry is near 1, Vzz's sign and axis say little."]}, "run_times": {"this_property": ["r²SCAN single point with electric field gradients (8 atoms, 12×12×12 k-mesh): 19 s on 16 vCPUs (Intel Xeon).", "r²SCAN single point with electric field gradients (8 atoms, 10×10×10 k-mesh): 45 s on 4 vCPUs (Intel Xeon).", "r²SCAN single point (8 atoms, 432 k-points): 31 s on 4 vCPUs (Intel Xeon).", "Together these used 10 vCPU-minutes."]}}